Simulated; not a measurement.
{"film": "Ir", "face": "Ir(100)", "precursor": "Ir(MeCp)(cod)", "co_reactants": ["NH3"], "abbreviations": {"MeCpH": "1-methylcyclopentadiene, C6H8", "MeCp": "methylcyclopentadienyl, C6H7", "cod": "1,5-cyclooctadiene, C8H12"}, "about": "A calculated cycle of thermal atomic layer deposition (ALD), in growth on one face of the film itself, so it says nothing of nucleation on another material. Its values are calculated, and use a measurement only where they say so. The precursor and the process may never have been tried, and volatility wasn't calculated. * marks an adsorbed species, (g) a gas and (s) a solid. Formulas show which atoms are joined, and no multiple bonds.", "caveat": "In rev-vdW-DF2's tests of this slab with Cl, CO and an adatom, a finer k-mesh than the energies' moved an energy of adsorption by up to 0.009 eV (0.5%), a wider cell (where the site was the same) by 0.02 eV (0.9%), and more held layers by 0.06 eV (3.3%), where the percentages are of those energies' mean size. This face is as it was cut. A real clean Ir(100) takes on a denser, nearly hexagonal top layer, which many adsorbates undo, and which wasn't calculated.", "series": ["Thermal ALD on Ir(100) with NH3, in which the metal's precursor changes", "Thermal ALD on Ir(100) from Ir(MeCp)(cod), in which the co-reactant changes", "Thermal ALD from Ir(MeCp)(cod) and NH3, in which the film or its face changes"], "conditions": "Ir(MeCp)(cod) at 10 Pa for 2 s, then NH3 at 100 Pa for 10 s, each followed by 5 s in vacuum.", "method": {"slab": "The slab was cut from the crystal at rev-vdW-DF2's lattice (a = 3.859 Å), and is 7.7 Å thick, with its lowest 60% of atoms held. In rev-vdW-DF2 its surface energy is 22% above that of the lowest face that was tried, (111).", "dft": "Plane-wave PAW DFT in our DFT code. Each adsorbed fragment and each step was calculated alone on a slab about 11 to 14 Å wide. Learned potentials proposed poses and paths, and rev-vdW-DF2 gave the structures and the adsorbates' harmonic vibrations. r²SCAN+rVV10, optB88-vdW and RPBE are single points on those. optB88-vdW is close kin to rev-vdW-DF2, so their agreement shows little. RPBE has no dispersion, and can leave a molecule unbound on those structures, which acts as a false barrier to its landing, so its kinetics means little for bulky precursors.", "network": "The steps were listed by rule: the loss of each ligand, the scissions of small fragments, chosen transfers of H and of ligands, and the ways to volatile products. A step outside that list may be faster. A metal complex or silane that any of our cycles doses is taken only in the pose in which it lands, even where a step makes it on the face. Some have a form that is lower by 0.2 to about 2 eV, so such a step can be far too slow. A larger ligand breaks down only by the one or two routes that a rough search with the learned potential PET-MAD found easiest, and takes H in one order. That choice matters: for one Ru precursor, adding other cycles' carbon fragments cut the growth 7 to 600 times, and the precursor's own deposition thousands of times.", "rates": "Harmonic transition-state theory, on the adsorbates' own modes less a saddle's lowest, with those under 50 cm⁻¹ raised to that, and ideal gases with their full entropy. There's no tunnelling, and equivalent paths count once. Diffusion and a molecule's landing in its adsorbed state are assumed to have no barrier. An atom joins or leaves a solid, with no barrier, as a bare adatom. On a flat face a lone one usually lies well above the solid, so the last ligand may leave more easily at a real step or island. A metal atom can also do so with one of the face's O, as at a kink, and in a further run with one halogen. Either can give etching, which may or may not be real. Where DFT's layers of a compound film's own elements, or of Al or Zn, gather into islands, atoms also pass straight between those and the solids, which can speed etching as well as growth, though a step's values are a lone adatom's. Other atoms first have to leave theirs.", "simulation": "Our own mean-field rate equations, with 15 sites a nm² and nothing fitted to measurements, ran from the clean face for up to 100 cycles. Residues can go on building up for thousands, so even a growth that isn't marked as still changing may later fall, or stop. By-products never return, one with a metal, Si or B but no C or H leaves no faster than its vapour pressure in that functional allows (where it isn't also a reactant, and the calculated solids and 100 Pa of O2 can make it up; RPBE's is often many powers of ten above the others', and can give false etching), and the face keeps its structure. In a cycle, residues stay on top and block the face, and a solid that their chemical potentials favour is only noted. The precursor was also run by itself, on the steps that all its cycles on this face share, and once more with its metal's carbides, nitrides, oxides and phosphides free to grow and one atomic layer of the film within reach. Any carbon of its own can also become graphite, with no barrier, in a third such run, and in no other. In those three its own O, and its N except on a nitride, are crowded as its other fragments are. No other solid has a surface of its own, so the model can miss the growth of an oxide that ends a real window. The cycles ended sooner only where they repeated exactly, or were very slow to integrate. Any others are marked as still changing if their deposit varied by over 5% plus 0.005 atoms a nm² in the last 30, unless they swing. A swing's mean can depend on the time steps. Bare foreign adatoms that are under 1e-20 a site name no solid, unless the face also holds islands of them, or bare carbon chains.", "crowding": "A fragment's binding weakens as in DFT's layers of it, or of one with the same two or more atoms other than H, and steeply beyond the densest, which a small cell can make too sharp for a large ligand. Any other, and NH3, is raised by the layer's spreading pressure times its van der Waals footprint, and if it's volatile by at most its binding. Any attraction in DFT's layers is left out, unless single atoms gather into islands. A gas with a calculated vapour pressure counts as volatile above 1e-4 Pa, a sharp switch that can itself start or stop the growth. Only this cycle's own layers lend their curves, so another cycle on this face may crowd the same fragment differently. A molecule that may lie on top of the layer takes almost no room, so one that evaporates slowly can pile up past a layer. A metal complex's saddle is raised as its reactants are, and any other by the mean of its two sides. There are no hydrogen bonds between unlike species, so NH3 and H2O are hindered too much. In 5678 of our rev-vdW-DF2 calculations of a fragment or a saddle in a layer of another, made after this rule was chosen, the mean rise was 0.52 eV, and 0.80 eV by this rule, whose mean error was 0.50 eV (77% of the rises' mean size). 40% of those layers were of O, CO, Cl or F, and 75% on pure metals. A full layer can jam, since a step's products need their whole size in it, which can give a false lack of growth. Growth can be very sensitive to those sizes: making one residue 7% smaller cut one cycle's a hundredfold, and giving fragments that differ only in H their own sizes, in place of one, moved some onsets by over 200 K, in several functionals alike. The model also assumes that H crowds only H, that bare metal atoms crowd only each other, that a co-reactant's own O, N, halogen, Si, B, Al or Zn species crowd only each other (but for O beside a halide or oxide precursor), and that all the rest crowd each other. In DFT's layers those groups do crowd each other. The assumption stands in for a real layer's defects and for reactions on top of it, so the groups' amounts can add up to more than a real face holds. One further run has a single group. Where a layer was calculated in two cells, and its lone fragment binds more strongly in the wider one than in the narrower, that gain is left out, as is any smaller repulsion."}, "checks_against_measurements": ["This model missed our pass mark against published processes (70% of each outcome right, and temperatures within 50 K, better than guessing their median and 75% in order). So did an earlier version, whose cases guided its changes. It ran at its own doses, on flat faces, and is fitted to no case, but wasn't built blind to any. Growth counted, self-limited or not, at any temperature that the paper tried, unless one foreign solid stayed favoured. The figures are rev-vdW-DF2's. Its new cases are too few for a pass. Of 6 processes that grew the metal, it grew it in 3, but all of those are just old cases with one more dose. In 6 that grew an oxide or a nitride, it grew no metal, but nothing else either. For 7 precursors, its temperatures of decomposition were a mean 219 K from the published ones (42% of the absolute temperature; +162 K with its sign), or 120 K (23%; +40 K) if their carbon can become graphite, against 85 K for guessing their median. Many of the published ones are only upper bounds, and one is disputed. On the old cases, which are no test of the changes, it grew the metal in 19 of the 24 that did (RPBE in 4, and rev-vdW-DF2 in 2 if every adsorbate crowds every other), and wrongly in 3 of the 11 that didn't. It was off by 78 K (16%; +58 K) in 18 lowest reported temperatures of growth, against 47 K for guessing, and by 267 K (50%; +255 K) in 8 of decomposition, or 126 K (24%; +37 K) with graphite, against 86 K. Temperatures outside 50 to 650 °C count as those ends, and without graphite 9 of the 15 precursors didn't decompose below 650 °C. Most of the processes that grew the metal burn the ligands of Ru, Rh or Ir, and none confirms the model's growth from a chloride, or of a silicide or an aluminide.", "The model also missed our pass mark on published processes for Co, Cu, Ni, Pt, W and four nitrides, with no silicide or aluminide among them. They were listed beforehand, but the model was then changed after runs on closely related cycles, and a few weren't calculated. In rev-vdW-DF2 it grew the metal in 13 of 15 that did (7 if every adsorbate crowds every other, and 4 in RPBE), though two of those were only a Cu precursor's own decomposition. The count stayed at 13 until more of nitrogen's steps were added, which made it 14, but that came after these results had been seen, so the gain is no test. It grew the metal in just 2 of 12 more that had been set aside as poorer tests. It grew a conducting nitride in 2 of 10 that did, and only from 450 °C. Of 28 that gave an oxide, another nitride or nothing, it wrongly grew the conductor in 11 (4 with that crowding), and nothing in 14. With O₂ or O₃ as the only co-reactant, all 12 processes of Co, Cu, Ni and W really gave oxides, but it gave the metal in 7. It was off by a mean 122 K (23% of the absolute temperature; +89 K with its sign) in 11 lowest reported temperatures of growth, most of all on the nitrides, against 79 K for guessing their median. In 11 temperatures of decomposition, many only bounds and none on Cu or Ni, it was off by 264 K (51%; +264 K), or 135 K (26%; +84 K) with graphite, against 66 K. Those figures count as 650 °C the 2 that didn't grow below that, and the 7 that didn't decompose (1 with graphite).", "Against the tabulated enthalpies of 26 whole reactions of 12 precursors (halides, carbonyls and RuO₄), for each molecule of precursor, the mean absolute error was 1.57 eV (47% of the mean size) in rev-vdW-DF2, 1.59 (47%) in r²SCAN+rVV10, 1.94 (57%) in optB88-vdW and 1.76 (52%) in RPBE. Every one was too far uphill in every method, so the methods' spread doesn't show this error. VASP repeated three of them in all but RPBE, and was a further 0.05 to 0.36 eV uphill (2% to 13% of the error). In rev-vdW-DF2, 93 differences between them of over 0.3 eV (5.1 on average) were 15% off, and 95% had the right sign. So rev-vdW-DF2 missed our pass mark (0.5 eV and 15%). For 3 that burn two precursors' ligands, the mean absolute error was 5.53 eV (8.9% of the mean size) in rev-vdW-DF2, 4.46 (7.1%) in r²SCAN+rVV10, 5.67 (9.1%) in optB88-vdW and 4.88 (7.8%) in RPBE. So rev-vdW-DF2 missed our pass mark (the same).", "Against 15 barriers of small molecules on Ru, Rh, Ir and NiAl, derived from measurements (three are those of functionals that match molecular beams, one of them RPBE), the mean absolute error was 0.41 eV (46% of the mean size) in rev-vdW-DF2, 0.50 (55%) in r²SCAN+rVV10, 0.35 (39%) in optB88-vdW and 0.16 (18%) in RPBE. On average rev-vdW-DF2 put the 7 from the gas 0.56 eV (77%) too low, the 5 splittings on the surface 0.29 eV (31%) too low and the 3 recombinations 0.28 eV (22%) too high. In rev-vdW-DF2, 29 differences between them of over 0.2 eV (0.87 on average) were 58% off, and 86% had the right sign. So rev-vdW-DF2 missed our pass mark (0.2 eV and 25%, with differences under 50% off and 85% right in sign). RPBE met it. Trends between faces are barely tested. No measured case had a halogen, a precursor or a large ligand, or was on Mo or a silicide.", "Against 9 binding energies of H, O and small molecules on Ru, Rh and Ir, derived from measurements, the mean absolute error was 0.33 eV (29% of the mean size) in rev-vdW-DF2, 0.49 (43%) in r²SCAN+rVV10, 0.33 (29%) in optB88-vdW and 0.29 (25%) in RPBE. In rev-vdW-DF2, all of them were too strong. RPBE's error is mostly that of NH₃ and two alkanes, which it binds too weakly or not at all. In rev-vdW-DF2, 7 differences between them of over 0.2 eV (0.61 on average) were 25% off, and 100% had the right sign. So rev-vdW-DF2 missed our pass mark (0.2 eV and 25%, with differences under 50% off and 85% right in sign). Trends between faces are barely tested. No measured case had a halogen, a precursor or a large ligand, or was on Mo or a compound."], "this_network": {"fragments": 95, "steps": {"with a saddle": 118, "with no saddle on their lowest proposed path": 2, "with an estimated top": 5, "dropped, since a fragment of theirs falls apart by itself": 1, "left out for want of a value": 1}, "layers": 13, "left_out": ["C2H5* → CH3* + CH2*"]}, "how_steps_are_given": "Each functional's list is the reaction energy and the barrier (electronic, in eV), and log10 of the rate constant per second at 200, 300 and 400 °C. All are for the bare face, and count from reactants that lie apart, so crowding changes them. A rate is the constant times each reactant's coverage, and a landing's is for one site at its dose's pressure. The bonds and the prefactor are rev-vdW-DF2's, and the prefactor goes with the electronic barrier at 300 °C. The lists of fastest steps rank only scissions, chosen transfers and desorption, and not additions or most other reverse steps, which may be faster.", "cycle": {"simulation": "rev-vdW-DF2's at 400 °C", "outcome": "self-limited growth", "its last cycle's balance for each Ir atom, to two figures, without traces but with side reactions, which an endless supply of gas can make huge": "Ir(MeCp)(cod)(g) + 9.8e+06 NH3(g) → Ir(s) + 0.98 C2H4(g) + 9.7 HCN(g) + 1.5e+07 H2(g) + 4.9e+06 N2(g) + 2.3 CH4(g)", "route": "One closed route along that cycle's net flows, for one unit of Ir. Others run beside it, so its net reaction needn't be the balance.", "net": {"reaction": "Ir(MeCp)(cod)(g) + 14 NH3(g) → Ir(s) + 14 HCN(g) + 47/2 H2(g)", "electronic energy, and free energy at 200, 300 and 400 °C with each gas at 1 bar, in eV": {"rev-vdW-DF2": [30.16, 10.06, 7.01, 3.89], "r²SCAN+rVV10": [33.61, 13.51, 10.45, 7.34], "optB88-vdW": [28.58, 8.48, 5.42, 2.31], "RPBE": [27.96, 7.86, 4.8, 1.69]}, "agreement": "The functionals agree on the sign at 300 °C, where they differ by up to 5.65 eV, or 82% of its mean size.", "by_other_methods": {"about": "Enthalpy at 298 K, partly from measurement. The gases and the solid's free atoms are in each method, in Gaussians, with rev-vdW-DF2's vibrations. The atoms condense by their elements' measured enthalpies of sublimation (CRC Handbook, 2000), and a compound forms from its elements in rev-vdW-DF2. It has no spin–orbit coupling, whose lowering of a heavy atom would put deposition further downhill. No rate or simulation uses it. Against the tabulated enthalpies of 12 reductions of gaseous halides and oxides by H₂, the mean absolute error was 0.46 eV (20% of the mean size) in ωB97M-V, 0.55 (23%) in ωB97M(2) and 0.35 (15%) in CCSD(T). So ωB97M-V missed our pass mark (0.5 eV and 15%). On the 26 reactions by which the slabs' methods were checked, the mean absolute error was 0.72 eV (21% of the mean size) in ωB97M-V, 0.85 (25%) in ωB97M(2) and 0.32 (9.4%) in CCSD(T). On the 3 that burn ligands, the mean absolute error was 1.68 eV (2.7% of the mean size) in ωB97M-V, 1.68 (2.7%) in ωB97M(2) and 0.32 (2.1%) in CCSD(T) (on the 1 that gave a value). No scored case had Rh or Ir.", "enthalpy_at_25_°C_eV": {"CCSD(T)": 24.1, "ωB97M-V": 25.89, "ωB97M(2)": 25.47}}}, "doses": [{"dose": "Ir(MeCp)(cod)", "sum": "Ir(MeCp)(cod)(g) → Ir(s) + CCHCHCCCHCHC* + 3/2 CCHCC* + 27/4 H2(g)", "steps": [{"step": "Ir(MeCp)(cod)(g) → Ir(MeCp)(cod)*", "rev-vdW-DF2": [-1.7, 0.0, 3.6, 3.6, 3.5], "r²SCAN+rVV10": [-2.11, 0.0, 3.6, 3.6, 3.5], "optB88-vdW": [-1.71, 0.0, 3.6, 3.6, 3.5], "RPBE": [0.1, 0.1, -2.6, -2.3, -2.1]}, {"step": "Ir(MeCp)(cod)* → Ir(cod)* + (MeCp)*", "note": "Its top isn't a converged saddle, but is held where a learned potential's was.", "rev-vdW-DF2": [-4.06, 0.15, 11.5, 11.7, 11.8], "r²SCAN+rVV10": [-4.36, 0.11, 11.9, 12.0, 12.1], "optB88-vdW": [-4.0, 0.19, 11.0, 11.3, 11.5], "RPBE": [-3.33, 0.23, 10.6, 11.0, 11.2], "log10_prefactor": 13.0}, {"step": "Ir(cod)* → Ir(cyclo[CCH2CH2CHCHCH2CH2CH])* + H*", "rev-vdW-DF2": [-0.24, 0.55, 8.3, 9.1, 9.6], "r²SCAN+rVV10": [-0.46, 0.46, 9.3, 9.9, 10.3], "optB88-vdW": [-0.04, 0.7, 6.7, 7.7, 8.4], "RPBE": [0.33, 0.92, 4.4, 5.8, 6.8], "bonds_at_the_saddle": "C–H 1.43 Å", "log10_prefactor": 13.9}, {"step": "Ir(cyclo[CCH2CH2CHCHCH2CH2CH])* → Ir* + cyclo[CCH2CH2CHCHCH2CH2CH]*", "note": "In DFT further bonds parted beyond its top.", "rev-vdW-DF2": [0.47, 2.0, 3.9, 5.3], "r²SCAN+rVV10": [0.46, 1.11, 2.6, 4.5, 5.7], "optB88-vdW": [0.44, 1.26, 1.0, 3.1, 4.6], "RPBE": [0.76, 1.67, -3.3, -0.5, 1.6], "bonds_at_the_saddle": "Ir–C 2.31 Å", "log10_prefactor": 14.2}, {"step": "cyclo[CCH2CH2CHCHCH2CH2CH]* → cyclo[CCCH2CH2CHCHCH2CH2]* + H*", "rev-vdW-DF2": [-0.8, 0.12, 12.7, 12.8, 12.8], "r²SCAN+rVV10": [-0.87, 0.08, 13.0, 13.0, 13.1], "optB88-vdW": [-0.7, 0.16, 12.2, 12.4, 12.5], "RPBE": [-0.66, 0.16, 12.2, 12.3, 12.5], "bonds_at_the_saddle": "C–H 1.45 Å", "log10_prefactor": 13.8}, {"step": "cyclo[CCCH2CH2CHCHCH2CH2]* → cyclo[CCCH2CH2CCHCH2CH2]* + H*", "rev-vdW-DF2": [-0.44, 0.19, 11.9, 12.1, 12.3], "r²SCAN+rVV10": [-0.63, 0.16, 12.3, 12.4, 12.5], "optB88-vdW": [-0.42, 0.26, 11.2, 11.6, 11.8], "RPBE": [-0.45, 0.26, 11.2, 11.5, 11.8], "bonds_at_the_saddle": "C–H 1.53 Å", "log10_prefactor": 13.8}, {"step": "cyclo[CCCH2CH2CCHCH2CH2]* → cyclo[CCCH2CH2CCCH2CH2]* + H*", "rev-vdW-DF2": [-0.57, 0.11, 12.9, 12.9, 12.9], "r²SCAN+rVV10": [-0.53, 0.2, 11.9, 12.1, 12.2], "optB88-vdW": [-0.5, 0.18, 12.1, 12.2, 12.4], "RPBE": [-0.44, 0.22, 11.7, 11.9, 12.1], "bonds_at_the_saddle": "C–H 1.46 Å", "log10_prefactor": 13.9}, {"step": "cyclo[CCCH2CH2CCCH2CH2]* → cyclo[CCCH2CH2CCCH2CH]* + H*", "rev-vdW-DF2": [-0.18, 0.83, 6.0, 7.3, 8.2], "r²SCAN+rVV10": [-0.3, 0.66, 7.8, 8.8, 9.4], "optB88-vdW": [-0.1, 0.91, 5.2, 6.6, 7.6], "RPBE": [-0.09, 0.88, 5.4, 6.8, 7.8], "bonds_at_the_saddle": "C–H 1.55 Å", "log10_prefactor": 14.6}, {"step": "cyclo[CCCH2CH2CCCH2CH]* → cyclo[CCCH2CH2CCCHCH]* + H*", "rev-vdW-DF2": [-0.14, 1.13, 3.8, 5.6, 6.9], "r²SCAN+rVV10": [-0.26, 1.06, 4.6, 6.3, 7.5], "optB88-vdW": [-0.09, 3.3, 5.2, 6.6], "RPBE": [-0.09, 1.17, 3.4, 5.3, 6.6], "bonds_at_the_saddle": "C–H 1.55 Å", "log10_prefactor": 15.6}, {"step": "cyclo[CCCH2CH2CCCHCH]* → cyclo[CCCH2CHCCCHCH]* + H*", "rev-vdW-DF2": [-0.08, 0.92, 4.6, 6.1, 7.1], "r²SCAN+rVV10": [-0.2, 0.89, 4.9, 6.3, 7.3], "optB88-vdW": [0.0, 1.01, 3.6, 5.3, 6.4], "RPBE": [0.04, 1.05, 3.3, 5.0, 6.2], "bonds_at_the_saddle": "C–H 1.35 Å", "log10_prefactor": 14.2}, {"step": "cyclo[CCCH2CHCCCHCH]* → CCH2CHCCCHCHC*", "rev-vdW-DF2": [-0.76, 1.25, 1.0, 3.2, 4.8], "r²SCAN+rVV10": [-0.9, 1.35, -0.1, 2.3, 4.0], "optB88-vdW": [-0.79, 1.19, 1.7, 3.8, 5.3], "RPBE": [-0.77, 1.22, 1.3, 3.5, 5.1], "bonds_at_the_saddle": "C–C 2.02 Å", "log10_prefactor": 14.2}, {"step": "CCH2CHCCCHCHC* → CCHCHCCCHCHC* + H*", "rev-vdW-DF2": [-0.18, 0.79, 6.2, 7.4, 8.3], "r²SCAN+rVV10": [-0.28, 0.78, 6.3, 7.5, 8.4], "optB88-vdW": [-0.1, 0.87, 5.3, 6.7, 7.7], "RPBE": [-0.06, 0.89, 5.1, 6.5, 7.5], "bonds_at_the_saddle": "C–H 1.47 Å", "log10_prefactor": 14.4}, {"step": "(MeCp)* → cyclo[C(CH2)CHCHCHCH]* + H*", "rev-vdW-DF2": [-0.45, 0.55, 7.6, 8.5, 9.1], "r²SCAN+rVV10": [-0.57, 0.52, 8.0, 8.8, 9.3], "optB88-vdW": [-0.39, 0.62, 6.8, 7.8, 8.5], "RPBE": [-0.3, 0.67, 6.3, 7.4, 8.2], "bonds_at_the_saddle": "C–H 1.31 Å", "log10_prefactor": 13.3}, {"step": "cyclo[C(CH2)CHCHCHCH]* → cyclo[C(CH)CHCHCHCH]* + H*", "rev-vdW-DF2": [0.1, 0.78, 6.2, 7.4, 8.2], "r²SCAN+rVV10": [0.04, 0.77, 6.3, 7.4, 8.3], "optB88-vdW": [0.23, 0.91, 4.8, 6.2, 7.2], "RPBE": [0.24, 0.91, 4.8, 6.2, 7.2], "bonds_at_the_saddle": "C–H 1.53 Å", "log10_prefactor": 14.2}, {"step": "cyclo[C(CH)CHCHCHCH]* → CHCHCHCHCCH*", "rev-vdW-DF2": [-0.37, 0.8, 5.0, 6.4, 7.4], "r²SCAN+rVV10": [-0.49, 0.8, 5.0, 6.5, 7.5], "optB88-vdW": [-0.37, 0.82, 4.7, 6.2, 7.3], "RPBE": [-0.37, 0.81, 4.9, 6.3, 7.4], "bonds_at_the_saddle": "C–C 1.97 Å", "log10_prefactor": 13.5}, {"step": "CHCHCHCHCCH* → CHCHCCHCCH* + H*", "rev-vdW-DF2": [-0.09, 0.67, 7.7, 8.7, 9.4], "r²SCAN+rVV10": [-0.19, 0.64, 8.1, 9.0, 9.7], "optB88-vdW": [-0.01, 0.78, 6.6, 7.8, 8.7], "RPBE": [-0.01, 0.75, 6.9, 8.0, 8.8], "bonds_at_the_saddle": "C–H 1.39 Å", "log10_prefactor": 14.6}, {"step": "CHCHCCHCCH* → CHCHCCHCC* + H*", "rev-vdW-DF2": [0.18, 0.94, 4.5, 6.1, 7.2], "r²SCAN+rVV10": [0.07, 0.92, 4.7, 6.2, 7.3], "optB88-vdW": [0.25, 1.0, 3.9, 5.5, 6.7], "RPBE": [0.23, 0.98, 4.1, 5.7, 6.9], "bonds_at_the_saddle": "C–H 1.48 Å", "log10_prefactor": 14.3}, {"step": "CHCHCCHCC* → CCHCC* + C2H2*", "rev-vdW-DF2": [0.06, 1.3, -0.1, 2.2, 3.9], "r²SCAN+rVV10": [0.03, 1.33, -0.4, 2.0, 3.6], "optB88-vdW": [0.06, 1.31, -0.2, 2.1, 3.8], "RPBE": [0.02, 1.31, -0.2, 2.1, 3.8], "bonds_at_the_saddle": "C–C 2.07 Å", "log10_prefactor": 13.6}, {"step": "C2H2* → CHC* + H*", "rev-vdW-DF2": [0.21, 0.94, 4.5, 6.1, 7.2], "r²SCAN+rVV10": [0.11, 0.92, 4.7, 6.2, 7.3], "optB88-vdW": [0.27, 1.0, 3.9, 5.6, 6.8], "RPBE": [0.26, 0.98, 4.1, 5.7, 6.9], "bonds_at_the_saddle": "C–H 1.47 Å", "log10_prefactor": 14.3}, {"step": "CHC* → C2* + H*", "times": "1/2", "rev-vdW-DF2": [0.73, 1.34, 0.0, 2.3, 3.9], "r²SCAN+rVV10": [0.7, 1.37, -0.4, 2.0, 3.7], "optB88-vdW": [0.73, 1.35, -0.1, 2.2, 3.9], "RPBE": [0.8, 1.4, -0.7, 1.7, 3.4], "bonds_at_the_saddle": "C–H 1.58 Å", "log10_prefactor": 14.1}, {"step": "CHC* + C2* → CCHCC*", "times": "1/2", "rev-vdW-DF2": [-0.15, 1.32, -1.1, 1.3, 3.0], "r²SCAN+rVV10": [-0.13, 1.36, -1.7, 0.9, 2.7], "optB88-vdW": [-0.12, 1.32, -1.2, 1.3, 3.0], "RPBE": [-0.13, 1.35, -1.6, 1.0, 2.8], "bonds_at_the_saddle": "C–C 2.11 Å", "log10_prefactor": 12.9}, {"step": "2 H* → H2*, with no saddle by assumption", "times": "27/4", "note": "Many starts of H2* fell apart as they relaxed on the learned potential PET-MAD, so the simulation lets it split and rejoin with no saddle, beside any path that has one. DFT didn't test that.", "reaction_energy_eV": {"rev-vdW-DF2": 1.24, "r²SCAN+rVV10": 1.51, "optB88-vdW": 1.13, "RPBE": 1.04}}, {"step": "H2* → H2(g)", "times": "27/4", "rev-vdW-DF2": [0.05, 0.05, 11.7, 11.6, 11.6], "r²SCAN+rVV10": [0.07, 0.07, 11.5, 11.5, 11.4], "optB88-vdW": [0.06, 0.06, 11.5, 11.5, 11.5], "RPBE": [-0.03, 0.0, 12.6, 12.3, 12.2], "log10_prefactor": 12.1}, {"step": "Ir* → Ir(s)", "reaction_energy_eV": {"rev-vdW-DF2": -0.85, "r²SCAN+rVV10": -0.91, "optB88-vdW": -0.74, "RPBE": -0.7}}]}, {"dose": "NH3", "sum": "CCHCHCCCHCHC* + 3/2 CCHCC* + 14 NH3(g) → 14 HCN(g) + 67/4 H2(g)", "steps": [{"step": "CCHCHCCCHCHC* → CHCHCCCHCHC* + C*", "rev-vdW-DF2": [-0.45, 1.45, -1.2, 1.4, 3.2], "r²SCAN+rVV10": [-0.53, 1.59, -2.7, 0.2, 2.2], "optB88-vdW": [-0.36, 1.48, -1.5, 1.2, 3.0], "RPBE": [-0.43, 1.39, -0.5, 2.0, 3.7], "bonds_at_the_saddle": "C–C 2.02 Å", "log10_prefactor": 14.2}, {"step": "CHCHCCCHCHC* → CCHCHCC* + C2H2*", "rev-vdW-DF2": [-0.05, 1.35, -0.7, 1.7, 3.4], "r²SCAN+rVV10": [-0.14, 1.39, -1.1, 1.4, 3.2], "optB88-vdW": [-0.06, 1.36, -0.9, 1.6, 3.3], "RPBE": [-0.1, 1.36, -0.9, 1.6, 3.3], "bonds_at_the_saddle": "C–C 2.02 Å", "log10_prefactor": 13.6}, {"step": "CCHCHCC* → CCHCHC* + C*", "rev-vdW-DF2": [-0.43, 1.38, -0.4, 2.0, 3.8], "r²SCAN+rVV10": [-0.5, 1.5, -1.7, 1.0, 2.9], "optB88-vdW": [-0.3, 1.49, -1.6, 1.1, 3.0], "RPBE": [-0.45, 1.35, -0.1, 2.3, 4.0], "bonds_at_the_saddle": "C–C 1.87 Å", "log10_prefactor": 14.2}, {"step": "CCHCHC* → 2 CHC*", "rev-vdW-DF2": [-0.29, 1.3, 0.1, 2.4, 4.0], "r²SCAN+rVV10": [-0.35, 1.35, -0.5, 1.9, 3.6], "optB88-vdW": [-0.3, 1.29, 0.2, 2.5, 4.1], "RPBE": [-0.27, 1.37, -0.6, 1.8, 3.5], "bonds_at_the_saddle": "C–C 2.00 Å", "log10_prefactor": 13.9}, {"step": "NH3(g) → NH3*", "times": "14", "rev-vdW-DF2": [-1.39, 0.0, 5.3, 5.2, 5.2], "r²SCAN+rVV10": [-1.55, 0.0, 5.3, 5.2, 5.2], "optB88-vdW": [-1.37, 0.0, 5.3, 5.2, 5.2], "RPBE": [-0.86, 0.0, 5.3, 5.2, 5.2]}, {"step": "NH3* → NH2* + H*", "times": "14", "rev-vdW-DF2": [-0.35, 1.06, 2.3, 4.0, 5.2], "r²SCAN+rVV10": [-0.46, 1.04, 2.5, 4.2, 5.3], "optB88-vdW": [-0.31, 1.11, 1.7, 3.5, 4.8], "RPBE": [-0.19, 1.21, 0.7, 2.7, 4.1], "bonds_at_the_saddle": "N–H 1.37 Å", "log10_prefactor": 13.3}, {"step": "NH2* → NH* + H*", "times": "14", "rev-vdW-DF2": [0.17, 1.25, 2.4, 4.4, 5.7], "r²SCAN+rVV10": [0.1, 1.32, 1.7, 3.7, 5.2], "optB88-vdW": [0.24, 1.3, 1.8, 3.9, 5.3], "RPBE": [0.3, 1.34, 1.5, 3.6, 5.1], "bonds_at_the_saddle": "N–H 1.49 Å", "log10_prefactor": 15.3}, {"step": "NH* → H* + N*", "times": "14", "rev-vdW-DF2": [0.27, 1.15, 2.8, 4.6, 5.9], "r²SCAN+rVV10": [0.26, 1.22, 2.0, 4.0, 5.4], "optB88-vdW": [0.3, 1.16, 2.7, 4.5, 5.8], "RPBE": [0.26, 1.09, 3.4, 5.1, 6.3], "bonds_at_the_saddle": "N–H 1.43 Å", "log10_prefactor": 14.7}, {"step": "CCHCC* + H* → CHCCHC*", "times": "3/2", "rev-vdW-DF2": [-0.35, 0.7, 5.6, 6.9, 7.8], "r²SCAN+rVV10": [-0.25, 0.77, 4.8, 6.2, 7.3], "optB88-vdW": [-0.39, 0.7, 5.6, 6.9, 7.8], "RPBE": [-0.42, 0.69, 5.7, 7.0, 7.9], "bonds_at_the_saddle": "C–H 1.51 Å", "log10_prefactor": 13.0}, {"step": "CHCCHC* → 2 CHC*", "times": "3/2", "rev-vdW-DF2": [-0.23, 1.36, -0.3, 2.1, 3.9], "r²SCAN+rVV10": [-0.32, 1.38, -0.5, 1.9, 3.7], "optB88-vdW": [-0.22, 1.4, -0.8, 1.7, 3.5], "RPBE": [-0.25, 1.36, -0.3, 2.1, 3.9], "bonds_at_the_saddle": "C–C 1.84 Å", "log10_prefactor": 14.1}, {"step": "C2H2* → 2 CH*", "times": "6", "rev-vdW-DF2": [-0.46, 1.28, 0.3, 2.6, 4.2], "r²SCAN+rVV10": [-0.61, 1.28, 0.4, 2.7, 4.3], "optB88-vdW": [-0.34, 1.27, 0.4, 2.7, 4.3], "RPBE": [-0.44, 1.28, 0.3, 2.6, 4.2], "bonds_at_the_saddle": "C–C 2.02 Å", "log10_prefactor": 13.9}, {"step": "CH* → C* + H*", "times": "12", "rev-vdW-DF2": [0.09, 1.03, 3.5, 5.2, 6.5], "r²SCAN+rVV10": [0.01, 1.06, 3.3, 5.0, 6.3], "optB88-vdW": [0.13, 1.09, 2.9, 4.8, 6.1], "RPBE": [0.14, 1.08, 3.0, 4.8, 6.1], "bonds_at_the_saddle": "C–H 1.46 Å", "log10_prefactor": 14.3}, {"step": "CHC* + H* → C2H2*", "times": "5", "rev-vdW-DF2": [-0.21, 0.73, 5.1, 6.5, 7.4], "r²SCAN+rVV10": [-0.11, 0.81, 4.2, 5.8, 6.8], "optB88-vdW": [-0.27, 0.73, 5.1, 6.5, 7.4], "RPBE": [-0.26, 0.72, 5.2, 6.6, 7.5], "bonds_at_the_saddle": "C–H 1.47 Å", "log10_prefactor": 12.9}, {"step": "C* + N* → CN*", "times": "14", "rev-vdW-DF2": [0.03, 1.57, -4.4, -1.4, 0.6], "r²SCAN+rVV10": [0.06, 1.68, -5.6, -2.4, -0.2], "optB88-vdW": [-0.06, 1.44, -2.9, -0.2, 1.7], "RPBE": [0.01, 1.53, -3.9, -1.0, 1.0], "bonds_at_the_saddle": "C–N 2.01 Å", "log10_prefactor": 12.4}, {"step": "CN* + H* → HCN*", "times": "14", "rev-vdW-DF2": [0.0, 0.71, 5.2, 6.6, 7.5], "r²SCAN+rVV10": [0.14, 0.79, 4.3, 5.8, 6.9], "optB88-vdW": [-0.03, 0.71, 5.2, 6.5, 7.5], "RPBE": [-0.03, 0.72, 5.2, 6.5, 7.5], "bonds_at_the_saddle": "C–H 1.44 Å", "log10_prefactor": 12.8}, {"step": "HCN* → HCN(g)", "times": "14", "rev-vdW-DF2": [2.28, 2.28, -6.6, -2.4, 0.5], "r²SCAN+rVV10": [2.52, 2.52, -9.1, -4.5, -1.3], "optB88-vdW": [2.14, 2.14, -5.0, -1.2, 1.6], "RPBE": [1.49, 1.49, 1.9, 4.6, 6.4], "log10_prefactor": 17.6}, {"step": "2 H* → H2*, with no saddle by assumption", "times": "67/4", "values": "as above"}, {"step": "H2* → H2(g)", "times": "67/4", "values": "as above"}]}]}, "competing_reactions": {"fastest_steps_of_each_reactant_and_ligand": {"Ir(MeCp)(cod)*": [{"step": "Ir(MeCp)(cod)* → Ir(cod)* + (MeCp)*", "values": "as above"}, {"step": "Ir(MeCp)(cod)* + H* → Ir(cod)* + MeCpH*", "note": "Its top isn't a converged saddle, but is held where a learned potential's was.", "rev-vdW-DF2": [-3.34, 0.08, 11.2, 11.3, 11.4], "r²SCAN+rVV10": [-3.5, 0.03, 11.8, 11.7, 11.7], "optB88-vdW": [-3.34, 0.14, 10.6, 10.8, 10.9], "RPBE": [-2.68, 0.18, 10.2, 10.4, 10.6], "log10_prefactor": 12.0}, {"step": "Ir(MeCp)(cod)* → Ir(cyclo[CCH2CH2CHCHCH2CH2CH])(MeCp)* + H*", "rev-vdW-DF2": [-3.46, 0.65, 8.1, 9.0, 9.6], "r²SCAN+rVV10": [-3.86, 0.58, 8.7, 9.5, 10.1], "optB88-vdW": [-3.24, 0.67, 7.9, 8.8, 9.5], "RPBE": [-2.0, 0.94, 5.0, 6.4, 7.5], "bonds_at_the_saddle": "C–H 1.56 Å", "log10_prefactor": 14.7}, {"step": "Ir(MeCp)(cod)* → Ir(MeCp)(cod)(g)", "rev-vdW-DF2": [1.7, 1.7, 0.1, 3.2, 5.3], "r²SCAN+rVV10": [2.11, 2.11, -4.2, -0.4, 2.3], "optB88-vdW": [1.71, 1.71, 0.0, 3.1, 5.2], "RPBE": [-0.1, 0.0, 13.0, 13.1, 13.1], "log10_prefactor": 18.1}], "NH3*": [{"step": "NH3* + NH* → 2 NH2*", "rev-vdW-DF2": [-0.52, 0.59, 6.5, 7.3, 8.0], "r²SCAN+rVV10": [-0.56, 0.65, 5.8, 6.8, 7.5], "optB88-vdW": [-0.54, 0.57, 6.7, 7.5, 8.1], "RPBE": [-0.48, 0.56, 6.8, 7.6, 8.2], "bonds_at_the_saddle": "N–H 1.29 Å, N–H 1.31 Å", "log10_prefactor": 12.5}, {"step": "NH3* + N* → NH2* + NH*", "rev-vdW-DF2": [-0.62, 0.72, 5.0, 6.1, 6.8], "r²SCAN+rVV10": [-0.72, 0.77, 4.5, 5.6, 6.5], "optB88-vdW": [-0.61, 0.68, 5.4, 6.4, 7.1], "RPBE": [-0.44, 0.75, 4.7, 5.8, 6.6], "bonds_at_the_saddle": "N–H 1.16 Å, N–H 1.50 Å", "log10_prefactor": 12.4}, {"step": "NH3* → NH2* + H*", "values": "as above"}, {"step": "NH3* → NH3(g)", "rev-vdW-DF2": [1.39, 1.39, 1.6, 4.0, 5.6], "r²SCAN+rVV10": [1.55, 1.55, -0.1, 2.5, 4.3], "optB88-vdW": [1.37, 1.37, 1.8, 4.1, 5.7], "RPBE": [0.86, 0.86, 7.3, 8.6, 9.6], "log10_prefactor": 16.2}], "(MeCp)*": [{"step": "(MeCp)* → cyclo[C(CH2)CHCHCHCH]* + H*", "values": "as above"}], "cod*": [{"step": "cod* → cyclo[CH2CH2CHCHCH2CHCHCH]* + H*", "rev-vdW-DF2": [-0.71, 0.35, 9.4, 10.0, 10.4], "r²SCAN+rVV10": [-0.87, 0.33, 9.7, 10.2, 10.6], "optB88-vdW": [-0.64, 0.4, 8.9, 9.6, 10.0], "RPBE": [-0.58, 0.43, 8.6, 9.3, 9.8], "bonds_at_the_saddle": "C–H 1.18 Å", "log10_prefactor": 13.1}, {"step": "cod* → cyclo[CCH2CH2CHCHCH2CH2CH]* + H*", "rev-vdW-DF2": [-0.25, 0.53, 9.2, 9.9, 10.5], "r²SCAN+rVV10": [-0.43, 0.51, 9.4, 10.1, 10.6], "optB88-vdW": [-0.1, 0.6, 8.5, 9.3, 9.9], "RPBE": [-0.06, 0.6, 8.5, 9.4, 10.0], "bonds_at_the_saddle": "C–H 1.51 Å", "log10_prefactor": 14.6}, {"step": "cod* → cod(g)", "rev-vdW-DF2": [2.84, 2.84, -11.4, -6.1, -2.4], "r²SCAN+rVV10": [3.3, 3.3, -16.3, -10.1, -5.8], "optB88-vdW": [2.72, 2.72, -10.1, -5.0, -1.5], "RPBE": [0.82, 0.82, 10.1, 11.7, 12.7], "log10_prefactor": 18.9}]}, "the_precursor_alone": {"about": "One dose and purge of the precursor on the clean face at 400 °C, in rev-vdW-DF2's simulation.", "gases_given_off_less_taken_up_per_nm2": {"H2(g)": 8.7, "Ir(MeCp)(cod)(g)": -1.2}, "left_on_each_nm2": {"CCHCC*": 1.9, "C*": 1.6, "CCHCHCCCHCHC*": 0.86, "CCHCHCC*": 0.16}, "one_of_its_routes": "Ir(MeCp)(cod)(g) → Ir(s) + CCHCHCCCHCHC* + 3/2 CCHCC* + 27/4 H2(g)", "steps": [{"step": "Ir(MeCp)(cod)(g) → Ir(MeCp)(cod)*", "values": "as above"}, {"step": "Ir(MeCp)(cod)* → Ir(cod)* + (MeCp)*", "values": "as above"}, {"step": "Ir(cod)* → Ir(cyclo[CCH2CH2CHCHCH2CH2CH])* + H*", "values": "as above"}, {"step": "Ir(cyclo[CCH2CH2CHCHCH2CH2CH])* → Ir* + cyclo[CCH2CH2CHCHCH2CH2CH]*", "values": "as above"}, {"step": "cyclo[CCH2CH2CHCHCH2CH2CH]* → cyclo[CCCH2CH2CHCHCH2CH2]* + H*", "values": "as above"}, {"step": "cyclo[CCCH2CH2CHCHCH2CH2]* → cyclo[CCCH2CH2CCHCH2CH2]* + H*", "values": "as above"}, {"step": "cyclo[CCCH2CH2CCHCH2CH2]* → cyclo[CCCH2CH2CCCH2CH2]* + H*", "values": "as above"}, {"step": "cyclo[CCCH2CH2CCCH2CH2]* → cyclo[CCCH2CH2CCCH2CH]* + H*", "values": "as above"}, {"step": "cyclo[CCCH2CH2CCCH2CH]* → cyclo[CCCH2CH2CCCHCH]* + H*", "values": "as above"}, {"step": "cyclo[CCCH2CH2CCCHCH]* → cyclo[CCCH2CHCCCHCH]* + H*", "values": "as above"}, {"step": "cyclo[CCCH2CHCCCHCH]* → CCH2CHCCCHCHC*", "values": "as above"}, {"step": "CCH2CHCCCHCHC* → CCHCHCCCHCHC* + H*", "values": "as above"}, {"step": "(MeCp)* → cyclo[C(CH2)CHCHCHCH]* + H*", "values": "as above"}, {"step": "cyclo[C(CH2)CHCHCHCH]* → cyclo[C(CH)CHCHCHCH]* + H*", "values": "as above"}, {"step": "cyclo[C(CH)CHCHCHCH]* → CHCHCHCHCCH*", "values": "as above"}, {"step": "CHCHCHCHCCH* → CHCHCCHCCH* + H*", "values": "as above"}, {"step": "CHCHCCHCCH* → CHCHCCHCC* + H*", "values": "as above"}, {"step": "CHCHCCHCC* → CCHCC* + C2H2*", "values": "as above"}, {"step": "C2H2* → CHC* + H*", "values": "as above"}, {"step": "CHC* → C2* + H*", "times": "1/2", "values": "as above"}, {"step": "CHC* + C2* → CCHCC*", "times": "1/2", "values": "as above"}, {"step": "2 H* → H2*, with no saddle by assumption", "times": "27/4", "values": "as above"}, {"step": "H2* → H2(g)", "times": "27/4", "values": "as above"}, {"step": "Ir* → Ir(s)", "values": "as above"}]}, "by_thermodynamics": {"about": "Each reactant's most favourable overall reaction by itself or with the film, whatever its rate, among the calculated solids and this network's gases, by rev-vdW-DF2's free energy at 300 °C.", "Ir(MeCp)(cod)": {"reaction": "Ir(MeCp)(cod)(g) → Ir(s) + 37/4 C(s) + 19/4 CH4(g)", "electronic energy, and free energy at 200, 300 and 400 °C with each gas at 1 bar, in eV": {"rev-vdW-DF2": [-5.68, -8.34, -8.84, -9.31], "r²SCAN+rVV10": [-5.86, -8.53, -9.02, -9.5], "optB88-vdW": [-5.87, -8.53, -9.03, -9.5], "RPBE": [-5.0, -7.67, -8.16, -8.64]}, "agreement": "The functionals agree on the sign at 300 °C, where they differ by up to 0.87 eV, or 10% of its mean size."}, "NH3": {"reaction": "NH3(g) → 3/2 H2(g) + 1/2 N2(g)", "electronic energy, and free energy at 200, 300 and 400 °C with each gas at 1 bar, in eV": {"rev-vdW-DF2": [0.84, -0.01, -0.12, -0.24], "r²SCAN+rVV10": [0.99, 0.14, 0.03, -0.09], "optB88-vdW": [0.77, -0.08, -0.19, -0.31], "RPBE": [0.8, -0.05, -0.16, -0.28]}, "agreement": "The functionals disagree on the sign at 300 °C, where they differ by up to 0.22 eV, or 176% of its mean size."}}, "decomposition_in_the_gas": {"method": "Single points in Gaussian bases in our DFT code, on PBE0-D3(BJ) structures, for the single steps that a search with the learned potential OrbMol-v2 found likeliest. Saddles have transition-state theory's rates, and bonds that break without one a ceiling, from rejoining at every collision. The rates are for 10 Pa of the vapour in 100 Pa of N2, and are forward ones alone, so less is lost where the products rejoin. Surfaces, chains and routes of several steps aren't counted, and can be far faster. Against 5 measured rates of silanes' and aluminium alkyls' eliminations at high pressure, the rates were off by a mean factor of 18.1 in ωB97M-V, 19.8 in PBE0-D3(BJ) and 86.0 in r²SCAN-D4. As free-energy barriers, in ωB97M-V, 8 differences between them of over 0.2 eV (0.68 on average) were 29% off, and 100% had the right sign. So ωB97M-V missed our pass mark (tenfold, with differences under 50% off and 85% right in sign). No transition metal's rate was checked, nor the slowing at low pressure. These rates aren't in the simulation.", "Ir(MeCp)(cod)": {"fastest_at_400_°C": "Ir(MeCp)(cod) → Ir(cyclo[CH2CH2CHCHCH2CHCHCH])(MeCp) + H", "doubts": ["A cyclic diene can pass its hydrogens to the metal and on to another ligand, or lose them as H2, in several steps, which the total lacks."], "log10 of a ceiling on the calculated channels' forward rate per second at 200, 300 and 400 °C": {"ωB97M-V": [-23.8, -17.2, -12.4], "PBE0-D3(BJ)": [-21.4, -15.3, -10.9], "r²SCAN-D4": [-20.0, -14.2, -10.0], "ωB97M(2)": [-23.6, -16.8, -12.2]}}, "NH3": {"fastest_at_400_°C": "NH3 → NH2 + H", "log10 of a ceiling on the calculated channels' forward rate per second at 200, 300 and 400 °C": {"ωB97M-V": [-38.2, -29.6, -23.6], "PBE0-D3(BJ)": [-36.8, -28.6, -22.7], "r²SCAN-D4": [-36.3, -28.1, -22.3], "ωB97M(2)": [-38.4, -29.8, -23.8], "CCSD(T)": [-37.9, -29.4, -23.5]}}}}, "simulated_growth": {"about": "Simulated every 25 °C. Growth is the metal's atoms a nm² in the last cycle, and counts from 0.15. It's unlimited, as in chemical vapour deposition, if it's over 30 or if a dose of the precursor by itself still deposits over a quarter as much after 200 to 1,900 s of it, on the shared steps, which lack any traps or routes that this cycle's add. That deposit may then still be changing, by tenfold or more. What one reactant deposits otherwise is named at about that share, and etching is a net loss of the metal. Such rates assume an endless supply of gas. Self-limited growth needn't be saturated, since the cycle may clear the residues that stop a reactant by itself. A window is where growth is self-limited, the metal's share of the deposit is within 9 at.% of the film's, the precursor doesn't go on depositing with its residues, and no foreign solid is named. One is named only if it's favoured at the end of every dose (in unlimited growth, of the precursor's), among the elements and the incomplete set of compounds, nearly all binary, that were calculated. The face also has to hold over one atom a nm² of each of its foreign elements, even if only in whole ligands, so a solid may be favoured within a window too. Of several, the one that gains most for each of its atoms is named, though another may be more stable. Where the cycles swing, and no solid passes that test in all of them, one that passes it in over half of them is named. All four functionals put every checked deposition from a halide, a carbonyl or RuO4 too far uphill, by about half of its enthalpy's mean size, so a lack of growth, or etching, may be false even where they agree.", "doubt": "The precursor's carbon has no sink in the model's main runs, so any that stays shuts the face, and limits the growth by assumption. A lack of deposition by the precursor alone, or a window's upper end, is therefore no sign that it's stable. In the other limit, if its carbon can also become graphite with no barrier, which may be too easy, the precursor alone first goes on depositing at 325 °C in rev-vdW-DF2. Only bare C atoms and chains become graphite, so any other fragments can jam the face, and delay that by over 100 K. At 350 to 375 °C in rev-vdW-DF2; 350 °C in optB88-vdW the cycles don't settle, but swing, and their mean is given. Such swings need the model's uniform layer, and may not be real. Whether rev-vdW-DF2 has a window rests on which adsorbates are assumed to crowd each other.", "rev-vdW-DF2": {"outcomes": {"50 to 325 °C": "no growth of Ir, with solid C favoured", "350 °C": "self-limited growth, with solid C favoured", "375 to 650 °C": "self-limited growth"}, "°C": [100, 150, 200, 250, 300, 350, 400], "Ir in a cycle": [0, 0, 0, 0, 0, 0.2, 0.73], "Ir from the precursor alone, with no sink for its carbon": [0, 0, 0, 0, 0, 0, 0], "Ir from the precursor alone, if its residues can form solids, and its carbon graphite, with no barrier": [0, 0, 0, 0, 0.0065, 4.0, 73], "where_the_layer_swings_from_cycle_to_cycle_so_that_the_last_ones'_mean_is_given": "350 to 375 °C", "C left in broken ligands by its first dose": [20, 22, 22, 21, 21, 20, 17], "at_325_°C_where_the_cycles_give_no_growth": {"left_on_each_nm2": {"CCHCC*": 1.3, "CCHCHC*": 0.98, "CCHCHCCCHCHC*": 0.89, "C*": 0.88}}}, "r²SCAN+rVV10": {"outcomes": {"50 to 350 °C": "no growth of Ir, with solid C favoured", "375 °C": "no growth of Ir", "400 to 650 °C": "self-limited growth"}, "°C": [100, 150, 200, 250, 300, 350, 400], "Ir in a cycle": [0, 0, 0, 0, 0, 0.035, 0.37], "Ir from the precursor alone, with no sink for its carbon": [0, 0, 0, 0, 0, 0, 0], "Ir from the precursor alone, if its residues can form solids, and its carbon graphite, with no barrier": [0, 0, 0, 0, 0, 1.8, 2.1], "where_the_layer_swings_from_cycle_to_cycle_so_that_the_last_ones'_mean_is_given": "375 °C", "C left in broken ligands by its first dose": [22, 24, 23, 23, 22, 21, 20], "at_375_°C_where_the_cycles_give_no_growth": {"left_on_each_nm2": {"C*": 6.5}}}, "optB88-vdW": {"outcomes": {"50 to 325 °C": "no growth of Ir, with solid C favoured", "350 to 650 °C": "self-limited growth"}, "°C": [100, 150, 200, 250, 300, 350, 400], "Ir in a cycle": [0, 0, 0, 0, 0, 0.43, 1.2], "Ir from the precursor alone, with no sink for its carbon": [0, 0, 0, 0, 0, 0, 0], "Ir from the precursor alone, if its residues can form solids, and its carbon graphite, with no barrier": [0, 0, 0, 0, 0.0058, 2.1, 38], "where_the_layer_swings_from_cycle_to_cycle_so_that_the_last_ones'_mean_is_given": "350 °C", "C left in broken ligands by its first dose": [18, 21, 21, 21, 21, 20, 20], "at_325_°C_where_the_cycles_give_no_growth": {"left_on_each_nm2": {"CCHCHCCCHCHC*": 2.9, "CCHCC*": 0.29, "C*": 0.19, "CCHCHC*": 0.073}, "most_limiting_step": "C* + N* → CN*, in the dose and purge of NH3. Its barrier on the bare face is 1.44 eV. Made ten times faster both ways, it raises the growth a few cycles later from 0.01 to 0.042, the most of 46 tried that pile up no residue. Over the last 20 of 200 more cycles the mean growth is 0.78 with that haste, and 0.009 without."}}, "RPBE": {"outcomes": {"50 to 650 °C": "no growth of Ir"}, "°C": [100, 150, 200, 250, 300, 350, 400], "Ir in a cycle": [0, 0, 0, 0, 0, 0, 0], "Ir from the precursor alone, with no sink for its carbon": [0, 0, 0, 0, 0, 0, 0], "Ir from the precursor alone, if its residues can form solids, and its carbon graphite, with no barrier": [0, 0, 0, 0, 0, 0, 0], "C left in broken ligands by its first dose": [0, 0, 0, 0.0079, 0.014, 0.024, 0.038], "at_400_°C_where_the_cycles_give_no_growth": {"left_on_each_nm2": {"C*": 0.88}}}, "rev-vdW-DF2, if every adsorbate crowds every other": {"50 to 650 °C": "no growth of Ir, with solid C favoured"}}, "one_simulated_cycle": {"about": "Cycle 5 of rev-vdW-DF2's simulation at 400 °C, on each nm². Only the largest amounts are given.", "doses": [{"dose": "Ir(MeCp)(cod)", "gases_given_off_less_taken_up": {"H2(g)": 5.1, "Ir(MeCp)(cod)(g)": -0.73}, "left_after_its_purge": {"C*": 3.5, "CCHCC*": 1.2, "CCHCHCCCHCHC*": 0.57}}, {"dose": "NH3", "gases_given_off_less_taken_up": {"H2(g)": 11000000, "NH3(g)": -7200000, "N2(g)": 3600000, "HCN(g)": 7.1, "CH4(g)": 1.7, "C2H4(g)": 0.71}, "left_after_its_purge": {"C*": 3.2}}]}, "simulated_window_up_to_400_°C": {"rev-vdW-DF2": "375 to 400 °C", "r²SCAN+rVV10": "400 °C", "optB88-vdW": "350 to 400 °C", "RPBE": "none", "agreement": "The functionals disagree on whether there is one.", "rev-vdW-DF2, if every adsorbate crowds every other": "none", "rev-vdW-DF2, if the steps whose tops weren't found have no barrier": "375 to 400 °C", "what the precursor's own deposition leaves of each window if its carbon can also become graphite with no barrier": {"rev-vdW-DF2": "none", "r²SCAN+rVV10": "none", "optB88-vdW": "none"}, "caveat": "Within rev-vdW-DF2's window, a long dose of the precursor by itself favours solid C. It might go on decomposing on that solid, which the model can't show, so a real window may end far lower.", "solids_within_a_cycle": "At 400 °C rev-vdW-DF2 favours solid C after Ir(MeCp)(cod), by 0.92 eV an atom. The model keeps such atoms on top, for another dose to remove, so a real film may be less pure, or that solid.", "self-limited growth, without the window's other conditions": {"rev-vdW-DF2": "350 to 400 °C", "r²SCAN+rVV10": "400 °C", "optB88-vdW": "350 to 400 °C", "RPBE": "none"}}}